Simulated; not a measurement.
{"step": "Al(CH3)3* + MoO2Br2* → Al(CH3)3Br* + MoO2Br*", "face": "Mo(321)", "about": "Part of a network of reactions for the thermal atomic layer deposition of Mo on itself. The slab was cut from the crystal at rev-vdW-DF2's lattice (a = 3.149 Å), and is 8.2 Å thick, with its lowest 45% of atoms held. It has narrow (110) terraces, between close-packed steps. In rev-vdW-DF2's tests of this slab with Cl, CO and an adatom, a finer k-mesh than the energies' moved an energy of adsorption by up to 0.02 eV (0.9%), a wider cell (where the site was the same) by 0.010 eV (0.5%), and more held layers by 0.007 eV (0.4%), where the percentages are of those energies' mean size.", "method": "Plane-wave PAW DFT in our DFT code. rev-vdW-DF2 made the structures and vibrations, from starts that learned potentials proposed, and r²SCAN+rVV10, optB88-vdW and RPBE are single points on those structures. optB88-vdW is close kin to rev-vdW-DF2, so their agreement shows little, and RPBE has no dispersion, so it binds large fragments too weakly. A star marks what is adsorbed. Each fragment is alone in its cell on a clean face, where a film that grows is crowded and rough. Energies are electronic, with no zero-point energy unless they say so. The slab is Mo66, with its lowest 30 atoms held, in a cell of 1.11 nm² by 25 Å, with a dipole correction. Its k-mesh is 2×2 shifted for structures and 3×3 for energies, which are extrapolated from a Gaussian smearing of 0.2 eV. Each energy had a search for lower electronic states. rev-vdW-DF2's also tested for a magnet, and the other methods have spin only where it found one. Reactants and products are each at their lowest found, and apart, from runs that aren't among those timed here. For a metal complex that any cycle doses, a whole silane, H2, O2, O3 and N2O, that is only among the forms in which it lands from the gas.", "search": "The learned potential PET-MAD began 36 scans and 80 guesses with the bonds half made, and refined the lowest.", "known_errors": ["Against 9 binding energies of H, O and small molecules on Ru, Rh and Ir, derived from measurements, the mean absolute error was 0.33 eV (29% of the mean size) in rev-vdW-DF2, 0.49 (43%) in r²SCAN+rVV10, 0.33 (29%) in optB88-vdW and 0.29 (25%) in RPBE. In rev-vdW-DF2, all of them were too strong. RPBE's error is mostly that of NH₃ and two alkanes, which it binds too weakly or not at all. In rev-vdW-DF2, 7 differences between them of over 0.2 eV (0.61 on average) were 25% off, and 100% had the right sign. So rev-vdW-DF2 missed our pass mark (0.2 eV and 25%, with differences under 50% off and 85% right in sign). Trends between faces are barely tested. No measured case had a halogen, a precursor or a large ligand, or was on Mo or a compound.", "In all 26 whole reactions that were checked against tabulated enthalpies (of metal halides, carbonyls and RuO₄), all four methods put the way from the gaseous precursor to the film too far uphill, by a mean 1.6 to 1.9 eV a molecule (47% to 57% of the mean size). Their spread doesn't show this error, and how it's shared among the steps is unknown.", "A random 162 steps were searched again on PET-MAD alone, about three times as hard and from another seed. In rev-vdW-DF2 its top was over 0.1 eV lower (about 14% of a typical barrier) in 24, and that much higher in 11. Only 10 of the lower ones were converged saddles that lead to the products, and those were at most 0.5 eV lower.", "As a test of the program alone, VASP made r²SCAN+rVV10 single points on the same structures for 1099 steps of smaller fragments without spin. Its barriers differed from our DFT code's by a mean 0.004 eV (0.6% of their mean size), and by at most 0.03."], "outcome": "Its barrier is unknown, which doesn't show that the step is slow. The search with the potential found no path from these reactants to these products.", "reaction_energy_eV": {"rev-vdW-DF2": 0.88, "r²SCAN+rVV10": 1.04, "optB88-vdW": 0.72, "RPBE": 0.69, "range": "0.35 eV, 42% of their mean size (0.32 eV without RPBE)", "signs": "agree"}, "run_times": ["a search for a fragment's poses with the learned potential PET-MAD (79 atoms): 690 s on 16 vCPUs (AMD EPYC).", "a search for a step's saddles with the learned potential PET-MAD (84 atoms): 1,110 s on 16 vCPUs (AMD EPYC)."]}